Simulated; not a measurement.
{"formula": "Cs2TiTe3", "space_group": "Cmcm", "property": "effective masses", "method": {"name": "r²SCAN+rVV10 without spin–orbit coupling or phonons, as the bare bands' conductivity masses, averaged over each edge's carriers at 300 K", "program": "The DFT code and BoltzTraP2 26.3.1", "known_error": "In our tests against HSE06 with spin–orbit coupling, r²SCAN's mean masses were 8% off for the electrons of 12 semiconductors and 13% off for the holes of nine, which were mostly too light."}, "notes": ["A carrier's mass is the harmonic mean over directions.", "The distance to the next band is the least at one k-point, among the states within 0.1 eV of the edge.", "Spin–orbit coupling on its heavy atoms can change the masses markedly.", "Coordinates of k are in the reciprocal axes of the conventional cell.", "The remaining notes are on the crystal's structure and ground state.", "Without spin–orbit coupling, a narrow gap in r²SCAN+rVV10 of a compound of Sb, Te, Hg or Tl can be too wide as well as too narrow."], "values": {"electron_mass_mₑ": 0.78, "electron_masses_by_direction_mₑ": {"along c": 0.26, "along a": 27, "along b": 40}, "electron_density_of_states_mass_mₑ": 3.0, "effective_density_of_conduction_states_at_300_K_per_cm3": 1.3e+20, "conduction_bottom_at": "zone-boundary point k = (1, 0, 0)", "distance_to_the_next_conduction_band_eV": 0.49, "hole_mass_mₑ": 0.48, "hole_masses_by_direction_mₑ": {"along c": 0.17, "along b": 4.5, "along a": 32}, "hole_density_of_states_mass_mₑ": 1.8, "effective_density_of_valence_states_at_300_K_per_cm3": 6.2e+19, "valence_top_at": "zone-boundary point k = (1, 0, 0)", "distance_to_the_next_valence_band_eV": 0.02}, "structure": {"cell": {"a": 13.427, "b": 10.114, "c": 7.357}, "sites": [["Cs", "8g", 0.1499, 0.1688, 0.25], ["Ti", "4c", 0, 0.5809, 0.25], ["Te", "4c", 0, 0.8362, 0.25], ["Te", "8e", 0.3615, 0, 0]], "relaxed_in": "r²SCAN+rVV10", "starting_structure": "a calculated one, made by putting other elements into a structure from the Materials Project or the Crystallography Open Database and relaxing it with the learned potential PET-OMat"}, "ground_state": {"method": "r²SCAN+rVV10", "program": "dft", "energy_above_hull_meV_per_atom": 0, "magnetic_order": "none"}, "run_times": {"this_property": ["r²SCAN+rVV10 single point with band energies, 6 runs (12 atoms, 54 k-points): from 10 s (bands at 26 k-points) to 58 s (bands at 320 k-points) on 16 vCPUs (Intel Xeon), summing to 3.3 min.", "BoltzTraP2, band interpolation and Boltzmann transport (12 atoms, 4 bands, 581 irreducible k-points): 8 s on 4 vCPUs (AMD EPYC).", "Together these used 53 vCPU-minutes."]}}